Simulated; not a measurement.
{"formula": "AgBi2InSe5", "space_group": "Cmc2_1", "property": "electric field gradients and quadrupole couplings", "method": {"name": "r²SCAN+rVV10", "program": "dft", "known_error": "In our tests on 74 crystals, 83 quadrupole couplings of various elements lay typically 10% from the measured ones, and within 25% four times in five, though small ones can be far off."}, "notes": ["The gradients are for atoms at rest. Vzz is the tensor's principal value of largest size. A coupling is the size of eQVzz/h, for the isotope's tabulated quadrupole moment Q (Stone, IAEA, INDC(NDS)-0833, 2021, and for Bi arXiv:2503.19488). A site's number counts its element's sites in the structure's order. The gradients are calculated with harder PAW data than usual, which can change the gradients at elements other than Bi by about a tenth.", "Spin–orbit coupling is left out, which can move the gradients at and beside Bi and In. In our tests it moved some heavy elements' by next to nothing, and Bi's in Bi₂Se₃ by over half.", "The remaining notes are on the crystal's structure and ground state.", "The ground state's band edges weren't searched for again with spin–orbit coupling, so its gap with that may be too wide. The ground state's two gaps alone don't show whether spin–orbit coupling has inverted the bands.", "r²SCAN+rVV10 puts Cu's and Ag's filled d levels too high, so such a compound's gap is typically 0.6 to 1.1 eV too narrow, and can close.", "With spin–orbit coupling a gap in r²SCAN+rVV10 is usually too narrow, unless the bands are inverted, so it needn't be nearer the real one than the gap without."], "structure": {"cell": {"a": 4.071, "b": 18.286, "c": 13.137}, "sites": [["Ag", "4a", 0, 0.015, 0], ["Bi", "4a", 0, 0.3462, 0.2749], ["Bi", "4a", 0, 0.4066, 0.7305], ["In", "4a", 0, 0.2965, 0.9818], ["Se", "4a", 0, 0.0082, 0.6953], ["Se", "4a", 0, 0.1469, 0.9242], ["Se", "4a", 0, 0.2026, 0.3248], ["Se", "4a", 0, 0.2227, 0.6145], ["Se", "4a", 0, 0.4387, 0.9327]], "relaxed_in": "r²SCAN+rVV10", "starting_structure": "a calculated one from the Alexandria database"}, "values": {"sites": {"Ag": {"Vzz_1e21_V_per_m2": 2.42, "asymmetry": 0.48}, "Bi1": {"Vzz_1e21_V_per_m2": -27.8, "asymmetry": 0.03, "Vzz_axis": "at 18° to its shortest bond (to Se)", "isotope": "209Bi", "quadrupole_coupling_size_MHz": 283, "highest_NQR_line_MHz": 47.2}, "Bi2": {"Vzz_1e21_V_per_m2": -27.7, "asymmetry": 0.24, "Vzz_axis": "at 19° to its shortest bond (to Se)", "isotope": "209Bi", "quadrupole_coupling_size_MHz": 282, "highest_NQR_line_MHz": 46.9}, "In": {"Vzz_1e21_V_per_m2": 4.64, "asymmetry": 0.56, "isotope": "115In", "quadrupole_coupling_size_MHz": 86.6, "highest_NQR_line_MHz": 14.1}, "Se1": {"Vzz_1e21_V_per_m2": -13.8, "asymmetry": 0.38}, "Se2": {"Vzz_1e21_V_per_m2": -8.84, "asymmetry": 0.23}, "Se3": {"Vzz_1e21_V_per_m2": 17.6, "asymmetry": 0.05}, "Se4": {"Vzz_1e21_V_per_m2": -19.2, "asymmetry": 0.57}, "Se5": {"Vzz_1e21_V_per_m2": -24.2, "asymmetry": 0.71}}}, "ground_state": {"method": "r²SCAN+rVV10", "program": "dft", "energy_above_hull_meV_per_atom": 56, "magnetic_order": "none"}, "notes_on_the_results": {"notes": ["By Löwdin's projections, Bi1's p orbital along the axis of Vzz holds 0.83 electrons, and the two across it 0.75 each on average; Bi2's p orbital along the axis of Vzz holds 0.85 electrons, and the two across it 0.75 each on average. These counts move charge from anions to cations, so they compare only between sites with like neighbours, and to about 0.03 electron. In our tests an imbalance of under 0.2 electron followed the gradient poorly."]}, "run_times": {"this_property": ["r²SCAN+rVV10 single point with electric field gradients (18 atoms, 80 k-points, 800 eV cutoff): 92 s on 16 vCPUs (Intel Xeon).", "r²SCAN+rVV10 single point (18 atoms, 80 k-points): 30 s on 16 vCPUs (AMD EPYC).", "Together these used 33 vCPU-minutes."]}}